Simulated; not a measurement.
{"formula": "La2Ni3OsSi4", "space_group": "P-4m2", "property": "Mössbauer parameters", "of": {"nucleus": "189Os"}, "method": {"name": "r²SCAN", "program": "dft", "known_error": "These runs use's own PAW data, which differ from the ground state's."}, "notes": ["The parameters are for atoms at rest. Velocities are for the γ ray of 36.2 keV. The coupling is eQVzz, for the ground level's tabulated quadrupole moment Q of +860 mb (Stone, IAEA, INDC(NDS)-0833, 2021).", "The isomer shift is against a source of ¹⁸⁹Ir, from the density at the nucleus by a straight line that is fitted to the measured shifts of 5 sites. So few sites, none of them in an alloy, make the known error itself unsure, and three of them are complex ions, which we calculated in salts of our own choice. We haven't compared this nucleus's calculated couplings with measured ones.", "Spin–orbit coupling is left out, which can move the gradients at and beside Os. In our tests it moved some heavy elements' by next to nothing, and Bi's in Bi₂Se₃ by over half."], "caution": "Some of these results are doubtful; see the notes after them.", "structure": {"cell": {"a": 4.066, "c": 9.924}, "sites": [["La", "2g", 0, 0.5, 0.2606], ["Ni", "1a", 0, 0, 0], ["Ni", "2g", 0, 0.5, 0.6198], ["Os", "1b", 0.5, 0.5, 0], ["Si", "1c", 0.5, 0.5, 0.5], ["Si", "1d", 0, 0, 0.5], ["Si", "2g", 0, 0.5, 0.8725]], "relaxed_in": "r²SCAN", "starting_structure": "a calculated one from the Alexandria database"}, "values": {"sites": {"Os": {"isomer_shift_mm_per_s": -0.32, "quadrupole_coupling_mm_per_s": -0.19}}}, "ground_state": {"method": "r²SCAN", "program": "dft", "energy_above_hull_meV_per_atom": 0, "magnetic_order": "none"}, "notes_on_the_results": {"notes": ["At Os, a coarser mesh of k-points changes the quadrupole coupling by 0.05 mm/s.", "So its gradient, in 10²¹ V/m², isn't given as a value: Vzz = −0.26 along c and η = 0.", "By Löwdin's projections in the DFT code, Os's d orbitals hold 7.21 electrons, and dxy + dx²−y² − (dxz + dyz)/2 − dz² is −0.13, with z along the axis of Vzz. These counts move charge from anions to cations, so they compare only between sites with like neighbours, and to about 0.03 electron. A positive imbalance makes Vzz more positive, but uneven p orbitals, which aren't counted, often outweigh it."]}, "run_times": {"this_property": ["r²SCAN single point with electric field gradients (10 atoms, 2,352 k-points): 3.0 min on 4 vCPUs (Intel Xeon).", "r²SCAN single point with electric field gradients on a coarser k-mesh as a check (10 atoms, 1,152 k-points): 28 s on 4 vCPUs (Intel Xeon).", "r²SCAN single point (10 atoms, 576 k-points): 65 s on 4 vCPUs (Intel Xeon).", "Together these used 18 vCPU-minutes."]}}